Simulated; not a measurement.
{"material": "Ge/Si₀.₂₈₁₂₅Ge₀.₇₁₈₇₅ on Ge(001)", "family": "junctions of silicon, germanium and tin", "design": {"substrate": "Ge", "face": "001", "first": "Ge", "second": "Si0.28125Ge0.71875"}, "junction": "Ge/Si₀.₂₈₁₂₅Ge₀.₇₁₈₇₅ on Ge(001)", "substrate": "Ge", "face": "001", "method": "VASP. Each layer is strained to the substrate's lattice and relaxed in r²SCAN+rVV10. Its band edges are HSE06's, plus the shift that spin–orbit coupling gives the valence edge in r²SCAN. A superlattice of the two, relaxed in r²SCAN, lines them up. An alloy's conduction edge is the centre of its lowest unfolded valley. Its valence edge comes from the centre of its cell's three top levels, split again by the standard three-band formula, with its parents' calculated splitting under this strain and the cell's own strength of spin–orbit coupling.", "check_against_measurements": {"summary": "Against 19 measured junctions on (001), the barrier for holes missed by 0.10 eV on average, which passed narrowly. Most were measured by only one laboratory each, 17 have pure silicon as one side, and only three differ in tin, by up to 10%. The four barriers for electrons all join silicon to alloys with at most 35% germanium, so those in germanium-rich or tin alloys are unchecked, as are junctions of germanium with its tin alloys, the (110) face and the gaps.", "properties": {"barrier for holes": {"bar": "met", "least_change_taken_as_resolved": "0.2 eV"}, "barrier for electrons": {"bar": "missed, with only four measured junctions against the six needed, though those were 0.05 eV off on average", "least_change_taken_as_resolved": "0.2 eV"}}}, "limits": "The atoms are at rest and the interfaces abrupt. Each layer is taken as coherent and uniform, whether or not it could be grown so. This method's gaps are mostly too small, by up to about 0.3 eV in cubic III–V compounds, 0.5 in cubic II–VI ones and 0.9 in ZnO, so it can close a narrow gap that is really open. Against the centre of the top levels in cells of 256 atoms, in r²SCAN without spin–orbit coupling, an alloy's valence edge was mostly within 0.04 eV, but up to 0.12 too low in alloys of very unlike anions, whose highest, partly localised level lay up to 0.18 above it. The small cell also mixes the valleys, so the conduction edge can lie 0.3 eV above the cell's lowest level, and is then uncertain by about 0.1.", "definition": "A barrier is the step in energy that a carrier meets in passing from the first layer into the second, as the mean of the superlattice's two interfaces. For electrons it is the second layer's conduction edge less the first's, and for holes the first layer's valence edge less the second's.", "barriers_eV": {"HSE06": {"electrons": -0.114, "holes": 0.119}, "HSE06 with spin–orbit coupling": {"electrons": -0.114, "holes": 0.172}}, "alignment_as_calculated": "of type II, with electrons in the second layer and holes in the first, whose edges lie 0.60 eV apart, though its smaller barrier is near enough to zero for the method's error to change the type", "first_layer": {"material": "Ge", "cell": "four atoms", "unstrained_a_by_Vegards_law_A": 5.65, "mean_strain_in_plane_percent": 0.0, "strain_along_growth_axis_percent": 0.0, "mean_tensile_stress_in_plane_GPa": -0.0, "mean_bond_lengths_A": {"Ge–Ge": 2.447}, "band_gap_eV": {"HSE06": 0.812, "HSE06 with spin–orbit coupling": 0.716}, "HSE06_valleys_above_conduction_edge_eV": {"L": [-0.0, -0.0, 0.0, 0.0], "Γ": [0.09], "Δ": [0.24, 0.24, 0.24], "X": [0.44, 0.44, 0.44]}, "r2SCAN_splitting_of_top_two_valence_bands_eV": 0.0, "structure_before_relaxing": {"cell_A": [[3.995, 0.0, 0.0], [0.0, 3.995, 0.0], [0.0, 0.0, 5.65]], "symbols": ["Ge", "Ge", "Ge", "Ge"], "positions_A": [[0.0, 0.0, 0.706], [1.998, 0.0, 2.119], [1.998, 1.998, 3.531], [0.0, 1.998, 4.944]]}, "structure_after_relaxing": {"cell_A": [[3.995, 0.0, 0.0], [0.0, 3.995, 0.0], [0.0, 0.0, 5.65]], "symbols": ["Ge", "Ge", "Ge", "Ge"], "positions_A": [[0.0, 0.0, 0.706], [1.998, 0.0, 2.119], [1.998, 1.998, 3.531], [0.0, 1.998, 4.944]]}}, "second_layer": {"material": "Si0.28125Ge0.71875", "cell": "one special quasirandom structure of 32 atoms", "unstrained_a_by_Vegards_law_A": 5.589, "mean_strain_in_plane_percent": 1.09, "strain_along_growth_axis_percent": -1.0, "mean_tensile_stress_in_plane_GPa": 1.8, "mean_bond_lengths_A": {"Ge–Ge": 2.452, "Si–Ge": 2.412, "Si–Si": 2.377}, "band_gap_eV": {"HSE06": 0.817, "HSE06 with spin–orbit coupling": 0.774}, "HSE06_valleys_above_conduction_edge_eV": {"Δ": [0.22, 0.21, 0.0], "X": [0.35, 0.33, 0.11], "L": [0.2, 0.21, 0.18, 0.19], "Γ": [0.74]}, "splitting_of_top_two_valence_bands_from_its_parents_under_this_strain_eV": 0.111, "small_cells_own_highest_level_above_the_valence_edge_eV": 0.004, "structure_before_relaxing": {"cell_A": [[7.99, 0.0, 0.0], [0.0, 7.99, 0.0], [0.0, 0.0, 11.065]], "symbols": ["Si", "Si", "Si", "Ge", "Ge", "Si", "Ge", "Ge", "Ge", "Ge", "Ge", "Si", "Ge", "Ge", "Ge", "Si", "Ge", "Si", "Ge", "Ge", "Ge", "Ge", "Ge", "Ge", "Si", "Ge", "Ge", "Ge", "Ge", "Ge", "Ge", "Si"], "positions_A": [[0.0, 0.0, 0.692], [1.998, 0.0, 2.075], [1.998, 1.998, 3.458], [0.0, 1.998, 4.841], [0.0, 0.0, 6.224], [1.998, 0.0, 7.607], [1.998, 1.998, 8.99], [0.0, 1.998, 10.373], [0.0, 3.995, 0.692], [1.998, 3.995, 2.075], [1.998, 5.993, 3.458], [0.0, 5.993, 4.841], [0.0, 3.995, 6.224], [1.998, 3.995, 7.607], [1.998, 5.993, 8.99], [0.0, 5.993, 10.373], [3.995, 0.0, 0.692], [5.993, 0.0, 2.075], [5.993, 1.998, 3.458], [3.995, 1.998, 4.841], [3.995, 0.0, 6.224], [5.993, 0.0, 7.607], [5.993, 1.998, 8.99], [3.995, 1.998, 10.373], [3.995, 3.995, 0.692], [5.993, 3.995, 2.075], [5.993, 5.993, 3.458], [3.995, 5.993, 4.841], [3.995, 3.995, 6.224], [5.993, 3.995, 7.607], [5.993, 5.993, 8.99], [3.995, 5.993, 10.373]]}, "structure_after_relaxing": {"cell_A": [[7.99, 0.0, 0.0], [0.0, 7.99, 0.0], [0.0, 0.0, 11.066]], "symbols": ["Si", "Si", "Si", "Ge", "Ge", "Si", "Ge", "Ge", "Ge", "Ge", "Ge", "Si", "Ge", "Ge", "Ge", "Si", "Ge", "Si", "Ge", "Ge", "Ge", "Ge", "Ge", "Ge", "Si", "Ge", "Ge", "Ge", "Ge", "Ge", "Ge", "Si"], "positions_A": [[0.003, -0.022, 0.719], [1.969, 0.013, 2.069], [1.996, 1.97, 3.413], [0.03, 1.988, 4.807], [0.031, -0.029, 6.226], [1.997, -0.013, 7.621], [1.993, 1.968, 8.979], [0.004, 1.96, 10.401], [0.01, 4.018, 0.669], [2.02, 3.979, 2.069], [1.97, 6.019, 3.446], [0.005, 6.0, 4.829], [0.005, 4.022, 6.189], [1.988, 4.009, 7.619], [1.998, 6.024, 9.033], [0.008, 6.029, 10.409], [3.992, -0.027, 0.725], [6.021, -0.011, 2.049], [5.993, 1.967, 3.418], [3.964, 1.979, 4.807], [3.964, -0.002, 6.249], [5.993, -0.009, 7.616], [5.997, 1.994, 9.002], [3.99, 2.014, 10.4], [3.986, 4.022, 0.677], [5.971, 4.008, 2.046], [6.021, 6.026, 3.452], [3.99, 6.009, 4.829], [3.99, 3.995, 6.211], [6.002, 4.005, 7.613], [5.993, 5.997, 9.056], [3.986, 5.98, 10.409]]}}, "superlattice_before_relaxing": {"cell_A": [[7.99, 0.0, 0.0], [0.0, 7.99, 0.0], [0.0, 0.0, 33.549]], "symbols": ["Ge", "Ge", "Ge", "Ge", "Ge", "Ge", "Ge", "Ge", "Ge", "Ge", "Ge", "Ge", "Ge", "Ge", "Ge", "Ge", "Ge", "Ge", "Ge", "Ge", "Ge", "Ge", "Ge", "Ge", "Ge", "Ge", "Ge", "Ge", "Ge", "Ge", "Ge", "Ge", "Ge", "Ge", "Ge", "Ge", "Ge", "Ge", "Ge", "Ge", "Ge", "Ge", "Ge", "Ge", "Ge", "Ge", "Ge", "Ge", "Si", "Si", "Si", "Ge", "Ge", "Si", "Ge", "Ge", "Ge", "Ge", "Ge", "Si", "Ge", "Ge", "Ge", "Si", "Ge", "Si", "Ge", "Ge", "Ge", "Ge", "Ge", "Ge", "Si", "Ge", "Ge", "Ge", "Ge", "Ge", "Ge", "Si", "Si", "Si", "Si", "Ge", "Ge", "Ge", "Ge", "Si", "Ge", "Si", "Ge", "Ge", "Si", "Ge", "Ge", "Ge"], "positions_A": [[7.99, 7.99, 0.706], [1.998, 7.99, 2.119], [1.998, 1.998, 3.531], [7.99, 1.998, 4.944], [7.99, 7.99, 6.356], [1.998, 7.99, 7.769], [1.998, 1.998, 9.181], [7.99, 1.998, 10.594], [7.99, 7.99, 12.006], [1.998, 7.99, 13.419], [1.998, 1.998, 14.831], [7.99, 1.998, 16.244], [7.99, 3.995, 0.706], [1.998, 3.995, 2.119], [1.998, 5.993, 3.531], [7.99, 5.993, 4.944], [7.99, 3.995, 6.356], [1.998, 3.995, 7.769], [1.998, 5.993, 9.181], [7.99, 5.993, 10.594], [7.99, 3.995, 12.006], [1.998, 3.995, 13.419], [1.998, 5.993, 14.831], [7.99, 5.993, 16.244], [3.995, 7.99, 0.706], [5.993, 7.99, 2.119], [5.993, 1.998, 3.531], [3.995, 1.998, 4.944], [3.995, 7.99, 6.356], [5.993, 7.99, 7.769], [5.993, 1.998, 9.181], [3.995, 1.998, 10.594], [3.995, 7.99, 12.006], [5.993, 7.99, 13.419], [5.993, 1.998, 14.831], [3.995, 1.998, 16.244], [3.995, 3.995, 0.706], [5.993, 3.995, 2.119], [5.993, 5.993, 3.531], [3.995, 5.993, 4.944], [3.995, 3.995, 6.356], [5.993, 3.995, 7.769], [5.993, 5.993, 9.181], [3.995, 5.993, 10.594], [3.995, 3.995, 12.006], [5.993, 3.995, 13.419], [5.993, 5.993, 14.831], [3.995, 5.993, 16.244], [0.003, 7.968, 17.669], [1.969, 0.013, 19.019], [1.996, 1.97, 20.363], [0.03, 1.988, 21.757], [0.031, 7.961, 23.176], [1.997, 7.978, 24.571], [1.993, 1.968, 25.929], [0.004, 1.96, 27.351], [0.01, 4.018, 17.619], [2.02, 3.979, 19.019], [1.97, 6.019, 20.396], [0.005, 6.0, 21.779], [0.005, 4.022, 23.139], [1.988, 4.009, 24.569], [1.998, 6.024, 25.983], [0.008, 6.029, 27.359], [3.992, 7.964, 17.675], [6.021, 7.98, 18.999], [5.993, 1.967, 20.368], [3.964, 1.979, 21.757], [3.964, 7.988, 23.199], [5.993, 7.981, 24.566], [5.997, 1.994, 25.952], [3.99, 2.014, 27.35], [3.986, 4.022, 17.627], [5.971, 4.008, 18.996], [6.021, 6.026, 20.402], [3.99, 6.009, 21.779], [3.99, 3.995, 23.161], [6.002, 4.005, 24.563], [5.993, 5.997, 26.006], [3.986, 5.98, 27.359], [0.003, 7.968, 28.735], [1.969, 0.013, 30.085], [1.996, 1.97, 31.43], [0.03, 1.988, 32.823], [0.01, 4.018, 28.685], [2.02, 3.979, 30.085], [1.97, 6.019, 31.462], [0.005, 6.0, 32.845], [3.992, 7.964, 28.741], [6.021, 7.98, 30.065], [5.993, 1.967, 31.434], [3.964, 1.979, 32.823], [3.986, 4.022, 28.693], [5.971, 4.008, 30.062], [6.021, 6.026, 31.468], [3.99, 6.009, 32.845]]}, "superlattice_after_relaxing": {"cell_A": [[7.99, 0.0, 0.0], [0.0, 7.99, 0.0], [0.0, 0.0, 33.549]], "symbols": ["Ge", "Ge", "Ge", "Ge", "Ge", "Ge", "Ge", "Ge", "Ge", "Ge", "Ge", "Ge", "Ge", "Ge", "Ge", "Ge", "Ge", "Ge", "Ge", "Ge", "Ge", "Ge", "Ge", "Ge", "Ge", "Ge", "Ge", "Ge", "Ge", "Ge", "Ge", "Ge", "Ge", "Ge", "Ge", "Ge", "Ge", "Ge", "Ge", "Ge", "Ge", "Ge", "Ge", "Ge", "Ge", "Ge", "Ge", "Ge", "Si", "Si", "Si", "Ge", "Ge", "Si", "Ge", "Ge", "Ge", "Ge", "Ge", "Si", "Ge", "Ge", "Ge", "Si", "Ge", "Si", "Ge", "Ge", "Ge", "Ge", "Ge", "Ge", "Si", "Ge", "Ge", "Ge", "Ge", "Ge", "Ge", "Si", "Si", "Si", "Si", "Ge", "Ge", "Ge", "Ge", "Si", "Ge", "Si", "Ge", "Ge", "Si", "Ge", "Ge", "Ge"], "positions_A": [[7.995, 7.969, 0.68], [1.989, 7.988, 2.118], [1.99, 2.001, 3.521], [7.99, 2.001, 4.942], [7.989, 7.989, 6.352], [1.999, 7.991, 7.765], [1.998, 1.999, 9.182], [7.99, 1.997, 10.598], [7.99, 7.99, 12.016], [2.006, 7.992, 13.421], [2.001, 1.992, 14.842], [7.989, 1.961, 16.25], [7.996, 4.014, 0.671], [1.994, 3.997, 2.103], [1.997, 5.989, 3.526], [7.987, 5.99, 4.936], [7.989, 3.997, 6.355], [1.998, 3.996, 7.766], [1.998, 5.992, 9.181], [7.99, 5.994, 10.597], [7.989, 3.996, 12.013], [1.992, 3.995, 13.433], [1.998, 6.0, 14.84], [7.996, 6.031, 16.263], [3.991, 7.998, 0.72], [6.002, 7.995, 2.108], [6.0, 2.001, 3.52], [3.995, 1.999, 4.929], [3.996, 7.991, 6.347], [5.991, 7.991, 7.767], [5.992, 1.999, 9.183], [3.995, 2.002, 10.598], [3.996, 7.99, 12.003], [5.985, 7.988, 13.424], [5.989, 1.991, 14.84], [3.997, 2.017, 16.265], [3.99, 3.985, 0.685], [5.996, 3.99, 2.092], [5.993, 5.989, 3.513], [3.998, 5.991, 4.934], [3.996, 3.994, 6.35], [5.992, 3.995, 7.768], [5.992, 5.992, 9.182], [3.995, 5.99, 10.597], [3.996, 3.997, 12.022], [5.998, 3.998, 13.437], [5.992, 6.0, 14.851], [3.989, 5.974, 16.265], [0.004, 7.998, 17.663], [1.967, 0.024, 19.014], [1.996, 1.969, 20.369], [0.032, 1.987, 21.761], [0.033, 7.958, 23.176], [1.997, 7.975, 24.573], [1.993, 1.966, 25.929], [0.005, 1.959, 27.354], [0.003, 3.989, 17.62], [2.02, 3.969, 19.013], [1.968, 6.02, 20.382], [0.006, 6.001, 21.772], [0.005, 4.025, 23.137], [1.989, 4.011, 24.569], [1.998, 6.026, 25.986], [0.009, 6.03, 27.361], [3.991, 7.99, 17.676], [6.023, 7.988, 18.992], [5.994, 1.963, 20.376], [3.963, 1.977, 21.76], [3.962, 7.985, 23.199], [5.993, 7.979, 24.566], [5.997, 1.994, 25.952], [3.99, 2.013, 27.353], [3.993, 3.996, 17.632], [5.971, 3.999, 19.002], [6.022, 6.028, 20.393], [3.989, 6.01, 21.77], [3.99, 3.997, 23.159], [6.002, 4.007, 24.563], [5.993, 5.997, 26.01], [3.986, 5.981, 27.361], [0.004, 7.966, 28.739], [1.968, 0.011, 30.09], [1.997, 1.969, 31.43], [0.028, 1.994, 32.817], [0.013, 4.02, 28.686], [2.022, 3.981, 30.091], [1.97, 6.021, 31.476], [0.001, 5.994, 32.857], [3.991, 7.961, 28.747], [6.023, 7.977, 30.068], [5.994, 1.971, 31.425], [3.968, 1.979, 32.818], [3.984, 4.024, 28.693], [5.97, 4.011, 30.056], [6.021, 6.02, 31.472], [3.996, 6.008, 32.859]]}, "run_times": ["r²SCAN+rVV10 relaxation of a strained layer in VASP, 2 runs (4 to 32 atoms): 76 to 1,591 s each on 16 vCPUs (AMD EPYC, Intel Xeon).", "r²SCAN and HSE06 levels of a strained layer in VASP, 2 runs (4 to 32 atoms): 237 to 1,991 s each on 16 vCPUs (AMD EPYC, Intel Xeon).", "r²SCAN levels of a strained layer, without and with spin–orbit coupling, in VASP, 2 runs (4 to 32 atoms): 44 to 565 s each on 16 vCPUs (AMD EPYC).", "r²SCAN relaxation of the superlattice in VASP (96 atoms): 1,569 s on 60 vCPUs (AMD EPYC)."]}